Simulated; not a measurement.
{"formula": "Ca4AgSn3", "space_group": "P4/mmm", "property": "electric field gradients and quadrupole couplings", "method": {"name": "r²SCAN", "program": "dft", "known_error": "In our tests on 74 crystals, 83 quadrupole couplings of various elements lay typically 10% from the measured ones, and within 25% four times in five, though small ones can be far off."}, "notes": ["The gradients are for atoms at rest. Vzz is the tensor's principal value of largest size. A coupling is the size of eQVzz/h, for the isotope's tabulated quadrupole moment Q (Stone, IAEA, INDC(NDS)-0833, 2021). A site's number counts its element's sites in the structure's order.", "Spin–orbit coupling is left out, which can move the gradients at and beside Sn. In our tests it moved some heavy elements' by next to nothing, and Bi's in Bi₂Se₃ by over half."], "caution": "Some of these results are doubtful; see the notes after them.", "structure": {"cell": {"a": 5.336, "c": 7.685}, "sites": [["Ca", "4i", 0, 0.5, 0.2444], ["Ag", "1a", 0, 0, 0], ["Sn", "1b", 0, 0, 0.5], ["Sn", "1c", 0.5, 0.5, 0], ["Sn", "1d", 0.5, 0.5, 0.5]], "relaxed_in": "r²SCAN", "starting_structure": "a calculated one from the Alexandria database"}, "values": {"sites": {"Ca": {"Vzz_1e21_V_per_m2": 0.55, "asymmetry": 0.51, "Vzz_axis": "at right angles to c", "isotope": "43Ca", "quadrupole_coupling_size_MHz": 0.542, "highest_NQR_line_MHz": 0.113}, "Ag": {"Vzz_1e21_V_per_m2": 0.61, "asymmetry": 0.0}, "Sn1": {"Vzz_1e21_V_per_m2": -13.5, "asymmetry": 0.0}, "Sn2": {"Vzz_1e21_V_per_m2": 8.43, "asymmetry": 0.0}, "Sn3": {"Vzz_1e21_V_per_m2": null}}}, "ground_state": {"method": "r²SCAN", "program": "dft", "energy_above_hull_meV_per_atom": 74, "magnetic_order": "none"}, "notes_on_the_results": {"notes": ["In 10²¹ V/m², Vzz comes out as −3.0 (asymmetry 0.00) at Sn3. That isn't given as a value, since it changes much with the k-points.", "At Ag, Sn1 and Sn2, a coarser mesh of k-points may change the gradient by up to a quarter, or by 0.04 × 10²¹ V/m² where it is small."]}, "run_times": {"this_property": ["r²SCAN single point with electric field gradients (8 atoms, 1,792 k-points): 11 s on 16 vCPUs (AMD EPYC).", "r²SCAN single point with electric field gradients (8 atoms, 864 k-points): 25 s on 4 vCPUs (AMD EPYC).", "Together these used 4.6 vCPU-minutes."]}}